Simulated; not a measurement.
{"formula": "IrTe6Cl3", "space_group": "R-3c", "property": "refractive index and optical absorption", "method": {"name": "r²SCAN with spin–orbit coupling, by independent particles, with the shift that would give HSE06's gap without the coupling, and without excitons, local fields or phonons", "program": "dft", "known_error": "In our tests it missed 15 measured gaps of compounds of Tl, Pb or Bi by 0.4 eV on average, mostly too low, and eight refractive indices were 4% too high."}, "notes": ["Each transition is smeared by 0.1 eV, which limits how well an onset is placed.", "Local fields would lower the index and the absorption most for light polarised perpendicular to its chains.", "The onsets share the error of HSE06's gap. We have no test on such crystals, and in our tests on nine compounds of Pd, Pt or Ir without moments, none an oxide, fluoride or chloride, HSE06 missed the measured gap by 0.3 eV on average, either way.", "The remaining notes are on the crystal's structure and ground state.", "In our tests on compounds of Rh, Ir, Pd, Pt or Au with oxygen or a halogen, the gap in r²SCAN+rVV10 was typically 30 to 50% narrower than HSE06's, which may itself be too wide.", "With spin–orbit coupling a gap in r²SCAN+rVV10 is usually too narrow, so it needn't be nearer the real one than the gap without."], "caution": "Some of these results are doubtful; see the notes after them.", "values": {"refractive_index_at_long_wavelengths": 3.18, "electronic_permittivity": 10.1, "refractive_index_at_589_nm": 4.1, "refractive_index_at_589_nm_by_polarisation": {"across c": 3.87, "along c": 4.51}, "birefringence_at_long_wavelengths": 0.276, "birefringence_at_589_nm": 0.63, "abbe_number": null, "onset_of_direct_absorption_at_1_per_μm_eV": 1.77, "onset_above_band_gap_eV": 0.43, "onset_of_direct_absorption_at_10_per_μm_eV": 2.18, "direct_absorption_at_589_nm_per_μm": 5.6, "efficiency_of_an_ideal_solar_cell_0.5_μm_thick_by_direct_absorption_percent": 20.1}, "structure": {"cell": {"a": 14.407, "c": 9.726}, "sites": [["Ir", "6a", 0, 0, 0.25], ["Te", "36f", 0.0785, 0.1762, 0.0949], ["Cl", "18e", 0.7312, 0, 0.25]], "relaxed_in": "r²SCAN+rVV10", "starting_structure": "a calculated one from the Materials Project"}, "ground_state": {"method": "r²SCAN+rVV10", "program": "dft", "energy_above_hull_meV_per_atom": 0, "magnetic_order": "none"}, "notes_on_the_results": {"notes": ["Every transition is moved up by 0.41 eV, which without the coupling would make the least direct gap 2.00 eV, as in HSE06. The coupling narrows r²SCAN's least direct gap by 0.46 eV, to 1.13 eV, which the shift makes 1.54 eV. It narrows r²SCAN's band gap by 0.34 eV, and the same change turns the 1.68 eV in HSE06 into 1.33 eV.", "The polarisations' onsets lie close together: their spread, from where one reaches 1 per μm to where all do, is 0.04 eV.", "Up to 9 eV, the mean ε₂, smoothed by 0.1 eV, has peaks of 19 at 4.0 eV and 3.9 at 7.4 eV.", "Light of 589 nm lies above the direct gap, so the index there is the real part of a complex one, which we haven't tested and which can change fast with the wavelength. The mean index rises by 0.2970 from 656 to 486 nm, for an Abbe number of 10.4, which doesn't count, since the crystal absorbs at or near those wavelengths.", "Sunlight (AM1.5G) offers 35.1 mA/cm² above the band gap of 1.33 eV, of which a film 500 nm thick on a mirror, with no reflection at its front, absorbs 21.3 by direct transitions. With only the radiative loss of a perfect absorber with that gap, a film's efficiency would be 20.1%.", "Without the coupling, by the same functional and shift, absorption would reach 1 per μm at 2.00 eV, which is 0.32 eV above its band gap of 1.68 eV; at 589 nm the absorption would be 3.3 per μm and the index 3.92; a film's efficiency would be 17.8%.", "The remaining notes are on the crystal's structure and ground state.", "The ground state's band edges weren't searched for again with spin–orbit coupling, so its gap with that may be too wide."]}, "run_times": {"this_property": ["r²SCAN single point, 2 runs (20 atoms): 14 s (3×3×3 k-mesh) and 18 s (80 k-points) on 4 vCPUs (AMD EPYC).", "r²SCAN single point with band energies, 2 runs (20 atoms, 3×3×3 k-mesh): 11 s (bands at 20 k-points) and 16 s (bands at 37 k-points) on 16 vCPUs (AMD EPYC).", "HSE06 single point with band energies (20 atoms, 3×3×3 k-mesh, bands at 3 k-points): 61 s on 16 vCPUs (AMD EPYC).", "r²SCAN+SOC single point with band energies (20 atoms, 3×3×3 k-mesh, with a search for the band edges over many further k-points): 20 s on 16 vCPUs (AMD EPYC).", "r²SCAN+SOC single point with independent-particle optics (20 atoms, 5×5×5 k-mesh, 10×10×10 k-mesh for the optics, 494 bands): 13 min on 16 vCPUs (AMD EPYC).", "r²SCAN single point with independent-particle optics (20 atoms, 5×5×5 k-mesh, 10×10×10 k-mesh for the optics, 247 bands): 88 s on 16 vCPUs (AMD EPYC).", "r²SCAN single point with independent-particle optics (20 atoms, 28 k-points, 247 bands, k·p interpolation between the k-points): 2.3 min on 4 vCPUs (AMD EPYC).", "Together these used 4.4 vCPU-hours."]}}